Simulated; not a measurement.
{"formula": "SnGe2O6", "space_group": "C2/c", "property": "elastic stiffness", "method": {"name": "r²SCAN, from the stresses under strains of about 1% with the atoms relaxed, at 0 K", "program": "dft", "known_error": "In our tests of r²SCAN on semiconductors and insulators without moments, the bulk modulus was typically 6% from the measured one (167 crystals), and the shear modulus 4%, mostly too high (57)."}, "notes": ["The constants are the independent ones, in Voigt's notation, with x along a and y in the plane of a and b.", "The first three moduli are a polycrystal's, as Hill's means of Reuss's and Voigt's bounds, and they give the sound speeds and the Debye temperature. The hydrostatic bulk modulus is a single crystal's, in the limit of zero pressure. The minimum conductivity is Cahill's estimate of what vibrations alone would carry in the same solid fully disordered, at high temperature, and isn't the crystal's.", "An elastically stable crystal can still have unstable vibrations.", "The values leave out spin–orbit coupling.", "The remaining notes are on the crystal's structure and ground state.", "The gap in r²SCAN is typically 20 to 30% too narrow, by our tests."], "structure": {"cell": {"a": 9.997, "b": 9.059, "c": 5.605, "beta": 109.52}, "sites": [["Sn", "4e", 0, 0.1014, 0.25], ["Ge", "8f", 0.1981, 0.4127, 0.2431], ["O", "8f", 0.1124, 0.0701, 0.6366], ["O", "8f", 0.1307, 0.4911, 0.4616], ["O", "8f", 0.1508, 0.2291, 0.2041]], "relaxed_in": "r²SCAN", "starting_structure": "a calculated one from the Alexandria database"}, "values": {"bulk_modulus_GPa": 77.6, "shear_modulus_GPa": 50.3, "young_modulus_GPa": 124, "poisson_ratio": 0.23, "elastically_stable": true, "elastic_constants_GPa": {"C11": 138, "C12": 57.2, "C13": 19.5, "C22": 146, "C23": 55.0, "C33": 158, "C44": 41.7, "C55": 47.7, "C66": 65.6, "C15": 1.1, "C25": -2.8, "C35": -3.0, "C46": -2.7}, "density_g_per_cm3": 5.0, "hydrostatic_bulk_modulus_GPa": 76.9, "bulk_modulus_bounds_GPa": [76.9, 78.3], "shear_modulus_bounds_GPa": [49.0, 51.7], "universal_anisotropy_index": 0.29, "bulk_over_shear_modulus": 1.54, "young_moduli_along_x_y_z_GPa": [115, 108, 137], "linear_compressibilities_along_x_y_z_per_TPa": [5.36, 3.01, 4.63], "longitudinal_sound_speed_km_per_s": 5.38, "transverse_sound_speed_km_per_s": 3.17, "mean_sound_speed_km_per_s": 3.52, "debye_temperature_K": 442, "minimum_lattice_thermal_conductivity_W_per_m_K": 1.2}, "ground_state": {"method": "r²SCAN", "program": "dft", "energy_above_hull_meV_per_atom": 78, "magnetic_order": "none"}, "notes_on_the_results": {"notes": ["The remaining notes are on the crystal's structure and ground state.", "The crystal's relaxation began in space group P2_1/c with 36 atoms in the primitive cell, and ended within 0.03 Å of the higher symmetry of space group C2/c."]}, "run_times": {"this_property": ["r²SCAN relaxation in a fixed cell for the elastic constants, 9 runs (18 atoms, 75 k-points): from 8 s (1 step) to 22 s (7 steps) on 16 vCPUs (AMD EPYC), summing to 2.4 min."]}}